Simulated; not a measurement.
{"what": "The passage of one Ti atom through monolayer 1T-PtS₂ with one S vacancy in the upper face.", "series": ["Metals through monolayer 1T-PtS₂ with one S vacancy in the upper face (the metal changes)", "Ti through openings in monolayer 1T-PtS₂ (the opening changes)", "Ti through sheets with one chalcogen vacancy in the upper face (the sheet changes)"], "method": "Plane-wave PAW DFT in our DFT code, with a smooth cutoff about 570 eV, Gaussian smearing of 0.01 eV, a dipole correction and a search for lower electronic states at each minimum and top. Structures, and every value that names no other method, are from r²SCAN+rVV10 on Γ alone, at its own lattice constant. The values of HSE06+rVV10, rev-vdW-DF2, RPBE are single points at those structures, and not their own minima or saddles. HSE06's rVV10 has our DFT code's own fitted damping. RPBE has no dispersion. Each value under energies includes the change that r²SCAN+rVV10 gave on a Γ-centred 3×3 k-mesh. The periodic cell is neutral, with one guest, and the sheet free-standing, with no substrate, metal film or field. Energies are static, with no zero-point or thermal terms, and with collinear spin and no spin–orbit coupling.", "search": "The learned potential PET-MAD-S 1.6 proposed the structures: it dropped the atom on up to ten spots of each face (or of one, where they're alike) and put it at 16 random places in the sheet, all within 2.6 Å of the defect's middle, and relaxed 12 ways through, of which 2 had their minima relaxed in DFT. The minima and tops given here were then relaxed in r²SCAN+rVV10, with every atom free and the cell fixed, the tops by a climbing elastic band. The atom was also dropped into the widest channel in r²SCAN+rVV10 itself. The path is the lowest over all those hops, which may be joined through copies by symmetry. Hops that looked far lower than the highest weren't climbed. No path was tried on which the atom stays behind in place of one of the sheet's, so a lower route may exist.", "lab_check": "The barriers are unchecked, as we found no measured one for a metal's passage through a known opening. Against related measurements, mostly on supported sheets or bulk crystals, r²SCAN+rVV10 missed two of our marks. Taking a top under the free atom's energy plus 0.3 eV as passable, it gave 4 of 5 reported outcomes (3 of them inferred with DFT's help), but not the only one that was blocked, Au at bilayer silica. For K on graphene it gave a binding 46% (0.46 eV) stronger, and a height just over 7% lower, than those on graphite, against marks of 25% and 7%. It met our marks on 6 bond lengths in graphene's holes (1.2% off on average; 4 are EXAFS fits of N-doped carbon powders) and on adatoms' sites and magnetism (5 of 6 right, but not Co's site).", "known_errors": "The search can miss a lower path or minimum. A second one, with other random starts and twice the effort, moved 5 of 58 random cases' barriers by over 0.1 eV: one down by 0.4 eV (53%), and four up by 8 to 14%. Another learned potential led DFT to a barrier over 0.1 eV lower in 2 of 27 (by 4 to 5%), and to such a deeper minimum in 1 of 28 (by 7% of its binding). Cells about twice as large moved 10 barriers by 0.05 eV on average (1.5% of their mean, but 45% of the smallest), and their binding energies by up to 7%, though the cases that depend most on the k-mesh weren't among them. In 4 cases VASP, on the same structures, differed by up to 0.02 eV in the barrier (at most 8%) and up to 0.13 eV in the binding energy (29% of that one).", "definitions": "A minimum counts if the guest has pulled none of the sheet's atoms from its place and lies within 3.4 Å of the defect's axis, or else only where no other was found. A landing is the lowest such one that an atom dropped from that side relaxed into, which can lie within the sheet, or at which the proposed paths stopped at over 1.8 Å from the middle on that side, if the way from there has the same top. A barrier is the path's top over that landing, so it leaves out the energy to get away again afterwards. The binding energy is the free atom's and the empty sheet's, less that of the deepest minimum that counts, which needn't lie on the path. A height is over the sheet's middle plane, as that lies about the atom. The solid metal is hcp Ti.", "doubts": ["Some of these results are doubtful; see the notes after them."], "empty_sheet": {"cell": "Pt16S31", "unstrained_lattice_constant_A": 3.524, "faces_are_alike": false, "widest_straight_channel_radius_to_the_nuclei_A": 1.98, "cell_moment_muB": {"r²SCAN+rVV10": 0.0, "HSE06+rVV10": 0.0, "rev-vdW-DF2": 0.0, "RPBE": 0.0}, "highest_filled_and_lowest_empty_level_from_the_upper_vacuum_eV": {"r²SCAN+rVV10": [-6.29, -5.02], "HSE06+rVV10": [-6.51, -4.86]}, "about": "This is the lowest form that was found from starts near the plain cut. One whose atoms have hopped to other sites could be lower.", "largest_move_as_the_opening_relaxed_A": 0.09}, "free_atom_moment_muB": {"r²SCAN+rVV10": 4.0, "HSE06+rVV10": 2.0, "rev-vdW-DF2": 3.47, "RPBE": 3.67}, "outcome": "A trap lies on the path, out of which the atom has to climb about 2.8 eV in r²SCAN+rVV10, more than the barrier from above. On the way from below the atom meets a trap, out of which it has to climb about 2.2 eV in r²SCAN+rVV10, more than the barrier from that side. In r²SCAN+rVV10 the cell's moment is 0 μB at the upper landing and 4 at the top, so the barrier assumes that the spin changes freely on the way.", "energies": {"barrier_from_above_eV": {"r²SCAN+rVV10": 2.29, "HSE06+rVV10": 2.29, "rev-vdW-DF2": 2.2, "RPBE": 2.01}, "barrier_from_below_eV": {"r²SCAN+rVV10": 0.4, "HSE06+rVV10": 0.65, "rev-vdW-DF2": 0.18, "RPBE": 0.17}, "binding_energy_eV": {"r²SCAN+rVV10": 5.93, "HSE06+rVV10": 5.73, "rev-vdW-DF2": 6.08, "RPBE": 5.2}, "top_over_the_free_atom_eV": {"r²SCAN+rVV10": -3.64, "HSE06+rVV10": -3.44, "rev-vdW-DF2": -3.88, "RPBE": -3.19}, "deepest_minimum_over_the_solid_metal_eV": {"r²SCAN+rVV10": -1.05}, "top_over_the_solid_metal_eV": {"r²SCAN+rVV10": 1.24}}, "agreement": {"barrier_from_above": "The 4 functionals span 0.28 eV (12% of r²SCAN+rVV10's value), and agree on the sign.", "binding_energy": "The 4 functionals span 0.88 eV (15% of r²SCAN+rVV10's value), and agree on the sign.", "top_over_the_free_atom": "The 4 functionals span 0.69 eV (19% of r²SCAN+rVV10's value), and agree on the sign."}, "landing_from_above": {"height_A": 1.19, "nearest_neighbours_A": {"Pt": [2.39, 2.39, 2.39]}, "guest_hirshfeld_moment_muB": 0.0, "guest_bader_charge_e": 1.52, "largest_move_of_a_sheet_atom_A": 0.22, "cell_moment_muB": {"r²SCAN+rVV10": 0.0, "HSE06+rVV10": 0.0, "rev-vdW-DF2": 0.0, "RPBE": 0.0}, "highest_filled_and_lowest_empty_level_from_the_upper_vacuum_eV": {"r²SCAN+rVV10": [-6.11, -4.5], "HSE06+rVV10": [-6.51, -4.14]}}, "landing_from_below": {"height_A": -2.18, "nearest_neighbours_A": {"S": [2.29, 2.29, 2.29], "Pt": [2.94, 2.94, 2.94]}, "guest_hirshfeld_moment_muB": 1.38, "guest_bader_charge_e": 1.44, "largest_move_of_a_sheet_atom_A": 0.25, "cell_moment_muB": {"r²SCAN+rVV10": 4.0, "HSE06+rVV10": 4.0, "rev-vdW-DF2": 4.0, "RPBE": 4.0}, "highest_filled_and_lowest_empty_level_from_the_upper_vacuum_eV": {"r²SCAN+rVV10": [-5.63, -5.12], "HSE06+rVV10": [-6.09, -4.92]}}, "top_of_the_path": {"height_A": -1.95, "nearest_neighbours_A": {"S": [2.26, 2.29, 2.31], "Pt": [2.74, 2.83, 2.92]}, "guest_hirshfeld_moment_muB": 1.22, "guest_bader_charge_e": 1.49, "sheet_bonds_opened": ["Pt–S from 2.34 to 3.06 Å"], "largest_move_of_a_sheet_atom_A": 0.63, "cell_moment_muB": {"r²SCAN+rVV10": 4.0, "HSE06+rVV10": 2.0, "rev-vdW-DF2": 2.0, "RPBE": 0.0}, "about_the_moments": "On the finer k-mesh r²SCAN+rVV10 gives the cell 0.0 μB, so these moments, and the splitting of any levels, come partly from the coarser one.", "highest_filled_and_lowest_empty_level_from_the_upper_vacuum_eV": {"r²SCAN+rVV10": [-5.5, -5.2], "HSE06+rVV10": [-5.75, -5.03]}, "energy_of_bending_the_sheet_alone_eV": 1.66}, "lower_minimum_with_an_atom_of_the_sheet_out_of_its_place": {"under_the_deepest_that_counts_eV": 1.57, "height_A": -0.21, "from_the_axis_A": 2.28, "nearest_neighbours_A": {"S": [2.4, 2.42, 2.43, 2.5, 2.52], "Pt": [2.42]}, "sheet_bonds_opened": ["Pt–S from 2.34 to 3.28 Å", "Pt–S from 2.39 to 3.29 Å", "Pt–S from 2.40 to 4.82 Å", "Pt–S from 2.34 to 3.28 Å", "Pt–S from 2.39 to 3.28 Å"], "sheet_bonds_made": ["Pt–Pt from 3.43 to 2.57 Å", "Pt–Pt from 3.43 to 2.57 Å"]}, "path": {"about": "From above to below, in r²SCAN+rVV10, without the finer mesh. Energies count from the landing from above, and the images' include the smearing's entropy.", "steps": [{"minimum_eV": 0.0, "height_A": 1.19, "nearest_neighbours_A": {"Pt": [2.39, 2.39, 2.39]}}, {"hop": "climbed", "top_eV": 2.26, "images_height_A": [1.19, 0.42, -0.15, -0.42, -1.15, -1.95, -2.18], "images_eV": [0.0, 1.66, 0.75, 1.32, 1.87, 2.26, 1.94], "images_cell_moment_muB": [0.0, 0.0, 0.0, 0.0, 0.0, 4.0, 4.0], "its_dips_relaxed": [{"minimum_eV": -0.53, "height_A": -0.52, "nearest_neighbours_A": {"Pt": [2.29], "S": [2.31, 2.31, 2.32]}}]}, {"minimum_eV": 1.94, "height_A": -2.18, "nearest_neighbours_A": {"S": [2.29, 2.29, 2.29], "Pt": [2.94, 2.94, 2.94]}}], "crosses_this_far_from_the_axis_A": 0.7}, "structures": {"about": "Cartesian positions in Å, from r²SCAN+rVV10, of the guest and of 24 of the sheet's atoms about its way.", "cell": [[14.094, 0.0, 0.0], [-7.047, 12.206, 0.0], [0.0, 0.0, 16.0]], "empty": ["Pt -1.71 0.99 -0.07", "S -1.75 -1.01 -1.29", "S -1.72 3.00 1.23", "S -3.53 2.04 -1.23", "Pt 1.75 -5.07 0.02", "Pt 0.00 -1.98 -0.07", "S 1.73 -2.99 1.23", "S 0.00 -4.08 -1.23", "Pt 1.71 0.99 -0.07", "S 3.46 -0.01 1.23", "S 1.75 -1.01 -1.29", "Pt 0.00 4.06 -0.02", "S 1.72 3.00 1.23", "S 0.00 2.02 -1.29", "Pt 3.51 -2.03 -0.02", "S 3.51 -4.07 -1.25", "Pt 5.26 1.01 0.03", "S 5.28 -1.01 -1.25", "Pt 3.51 4.05 0.02", "S 3.53 2.04 -1.23", "S 1.77 5.08 -1.25", "S -3.46 -0.01 1.23", "Pt -3.51 -2.03 -0.02", "S -1.73 -2.99 1.23"], "landing_from_above": ["Ti 0.00 0.00 1.17", "Pt -1.78 1.03 -0.05", "S -1.76 -1.02 -1.26", "S -1.75 3.02 1.24", "S -3.69 2.13 -1.35", "Pt 1.76 -5.10 0.02", "Pt 0.00 -2.05 -0.05", "S 1.74 -3.03 1.24", "S 0.00 -4.27 -1.35", "Pt 1.78 1.03 -0.05", "S 3.49 0.00 1.24", "S 1.76 -1.01 -1.26", "Pt 0.00 4.07 0.00", "S 1.75 3.02 1.24", "S 0.00 2.03 -1.26", "Pt 3.52 -2.03 0.00", "S 3.52 -4.07 -1.23", "Pt 5.29 1.02 0.02", "S 5.29 -1.01 -1.23", "Pt 3.53 4.07 0.02", "S 3.70 2.13 -1.35", "S 1.77 5.09 -1.23", "S -3.49 0.00 1.24", "Pt -3.52 -2.04 0.00", "S -1.74 -3.03 1.24"], "landing_from_below": ["Ti 0.00 0.00 -2.21", "Pt -1.74 1.00 -0.07", "S -1.79 -1.03 -1.24", "S -1.76 2.99 1.22", "S -3.71 2.14 -1.36", "Pt 1.76 -5.09 0.01", "Pt 0.00 -2.01 -0.07", "S 1.71 -3.02 1.22", "S 0.00 -4.29 -1.36", "Pt 1.74 1.00 -0.07", "S 3.47 0.03 1.22", "S 1.79 -1.03 -1.24", "Pt 0.00 4.10 0.01", "S 1.76 2.99 1.22", "S 0.00 2.07 -1.24", "Pt 3.55 -2.05 0.01", "S 3.54 -4.09 -1.22", "Pt 5.29 1.02 0.01", "S 5.31 -1.02 -1.22", "Pt 3.53 4.07 0.01", "S 3.71 2.14 -1.36", "S 1.77 5.11 -1.22", "S -3.47 0.03 1.22", "Pt -3.55 -2.05 0.01", "S -1.71 -3.02 1.22"], "top_of_the_path": ["Ti 0.20 0.03 -2.06", "Pt -1.71 1.05 -0.10", "S -1.74 -0.98 -1.35", "S -1.76 3.01 1.26", "S -3.67 2.13 -1.32", "Pt 1.76 -5.12 -0.02", "Pt 0.02 -2.10 -0.21", "S 1.71 -3.03 1.14", "S -0.01 -4.36 -1.39", "Pt 1.75 1.10 -0.07", "S 3.40 -0.01 1.17", "S 1.81 -1.51 -1.67", "Pt 0.00 4.14 0.11", "S 1.74 3.13 1.38", "S 0.01 2.17 -1.25", "Pt 3.52 -2.05 -0.06", "S 3.56 -4.13 -1.25", "Pt 5.26 1.01 0.03", "S 5.31 -1.01 -1.24", "Pt 3.50 4.07 0.09", "S 3.55 2.09 -1.23", "S 1.76 5.13 -1.15", "S -3.43 0.04 1.20", "Pt -3.51 -2.02 -0.02", "S -1.67 -2.99 1.17"]}, "notes_on_the_results": {"doubts": ["The top is a crossing of two electronic states, and not a smooth saddle. Other functionals would put that crossing elsewhere, so their single points there are probably too low."]}, "run_times": ["relaxation with r²SCAN+rVV10 in our DFT code (3 atoms): 8 s on 8 vCPUs (AMD EPYC).", "starting structures, relaxed by the learned potential PET-MAD-S 1.6 (47 atoms): 30 s on 4 vCPUs (AMD EPYC).", "r²SCAN+rVV10 relaxations in our DFT code, with searches for lower electronic states, 24 runs (47 to 48 atoms): 68 to 749 s each on 16 vCPUs (AMD EPYC, Intel Xeon).", "a search for resting places and paths, by the learned potential PET-MAD-S 1.6 (48 atoms): 694 s on 8 vCPUs (Intel Xeon).", "r²SCAN+rVV10 climbing elastic band in our DFT code, with a search for lower electronic states at its top, 3 runs (48 atoms): 398 to 2,617 s each on 16 vCPUs (AMD EPYC).", "single points in our DFT code, with searches for lower electronic states, by r²SCAN+rVV10, rev-vdW-DF2, RPBE, 5 runs (1 to 48 atoms): 293 to 816 s each on 16 vCPUs (AMD EPYC).", "HSE06+rVV10 single point in our DFT code, started from r²SCAN+rVV10's, with searches for lower electronic states, 5 runs (1 to 48 atoms): 21 to 32 s each on one H200.", "single points in our DFT code, with searches for lower electronic states, by r²SCAN+rVV10 (47 atoms): 123 s on 16 vCPUs (Intel Xeon).", "r²SCAN+rVV10 single points of the free atom in our DFT code, from 2 starts of its spin, with searches for lower electronic states (1 atoms): 139 s on 8 vCPUs (AMD EPYC).", "rev-vdW-DF2 single points of the free atom in our DFT code, from 2 starts of its spin, with searches for lower electronic states (1 atoms): 98 s on 8 vCPUs (AMD EPYC).", "RPBE single points of the free atom in our DFT code, from 2 starts of its spin, with searches for lower electronic states (1 atoms): 67 s on 8 vCPUs (AMD EPYC).", "HSE06+rVV10 single points of the free atom in our DFT code, from 2 starts of its spin, with searches for lower electronic states (1 atoms): 288 s on 8 vCPUs (AMD EPYC).", "r²SCAN+rVV10 relaxation of the solid metal in our DFT code (2 atoms): 13 s on 8 vCPUs (AMD EPYC)."]}